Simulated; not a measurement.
{"film": "amorphous InGaZnO₄ (cooled at 270 K/ps)", "defect": "one added H", "method": "Plane-wave PAW DFT in VASP 6.6.1, with the potentials In_d, Ga_d_GW, Zn, O and H, at 450 eV, in a periodic amorphous cell of about 72 metal atoms, made self-consistent at the one k-point (¼, ¼, ¼). Each run begins with a rough one in PBEsol, which in a charged cell gives a BRMIX warning, as it starts from neutral atoms. Every run is a single point at a structure that r²SCAN relaxed in our DFT code, in a cell that a learned potential had quenched. A defect's structure is a minimum from a search about one site. It needn't be the lowest there, nor its charge the stable one. The cell has one defect for about 100 O, and a uniform background cancels any charge. Its O are matched to the perfect film's by the least movement, which also names any vacant site, and a distance from the defect is from the nearest of that site and its H. r²SCAN and LAK are meta-GGAs, and HSE06 is a screened hybrid. A shift is a core electron's binding energy, as XPS sees it, less its element's mean in the perfect cell. An initial-state shift has no hole, and is that of the depth of r²SCAN's 1s level, for the metals too. A shift with the hole comes from the cost in total energy of taking an electron from one atom's O 1s, In 3d, Ga 2p or Zn 2p shell and out of the cell, while the valence electrons relax, without spin, and the atoms and the other core electrons are held. That cost less the 1s level's depth is set against its mean over eight O, or two atoms of that metal, drawn at random from the perfect cell, and the difference is added to the initial-state shift. A defect's cell is aligned with the perfect one on the levels of the half of the atoms that lie furthest from the defect. The atoms described are any hydroxyl's O, the nearest metal to any H on metal and, where electrons are trapped, the nearby metal or pair of metals whose spheres gain most s electrons in r²SCAN. Beside an H, those must also match the metals that hold the electrons in our DFT code. If that leaves no O or no metal, the most changed one is added, which is that within 4 Å whose 1s level the defect moves most, up or down. In, Ga and Zn count as bonded to O within 2.65, 2.35 and 2.5 Å, and to H within 2.45, 2.2 and 2.25, and H to O within 1.3.", "film's_making": "The film is modelled by 8 cubic, periodic and stoichiometric cells of 168 atoms, with no surface and no hydrogen of their own. A learned potential cooled each from a melt, at 270 K/ps from 1,900 to 700 K, at no pressure. r²SCAN relaxed the cells to zero pressure, though a cube keeps a shear stress of about 1 GPa, and aged them: it put a vacancy (neutral, and +2) or a proton at each O, or a hydride beside each metal atom, relaxed, undid that and relaxed again, and kept any form that was over 0.04 eV lower with no O–O or metal–metal bond. A wider search can still find lower ones. A sputtered or ALD film isn't made so, and its structure may differ.", "known_errors": "An initial-state shift can have the wrong sign beside a defect: in our first 450 or so defects, r²SCAN's hole added 0.4 to 1.0 eV at a hydroxyl, and took 0.3 to 1.0 eV from a metal with trapped electrons, 0.2 ± 0.1 from a hydride's metal and 0.1 ± 0.2 from an O beside a vacancy. Beside a charged defect that was alone, with no free carriers, the shifts would be roughly 0.2 eV higher for each positive charge and lower for each negative one, which can be 100% of them, and that isn't added. The few drawn atoms leave the zero of the shifts with a hole unsure by about 0.04 eV, or 8% of a shift of 0.5 eV. In five defects' cells, a cutoff of 600 eV or four k-points moved r²SCAN's shifts by at most 0.01 eV, or 2% of their mean size. Between gases, such shifts were within about 5% of those of PySCF with all electrons, though each metal had only two or three gases. No larger cell was tried, and no second code has repeated a film.", "lab_check": "Against hydroxyls' measured O 1s shifts in eight crystalline hydroxides and oxyhydroxides, r²SCAN's were 14% (0.16 eV) off on average, mostly too small, which passes our bar of 25%. LAK's and HSE06's were 12% off. In amorphous InGaZnO₄, ZnGa₂O₄ and ZnAl₂O₄, seven separations of O 1s from a metal's line, less the same in that metal's own oxide, were 92% (0.23 eV) off in r²SCAN, which misses that bar, though the sources themselves scatter by 0.1 to 0.3 eV. The shifts of metal–metal bonds in GaSe and InSe had the right sign and were 33% too small, but are too few for a test. No shift at a vacancy or a hydride was checked.", "series": "XPS shifts: added H atoms in amorphous InGaZnO₄ (cooled at 270 K/ps)", "cell": {"name": "cell 7, site 145", "atoms_with_no_defect": "In24 Ga24 Zn24 O96", "side_Å": 12.9, "film's_density_g/cm³": 5.75}, "charge": "−1", "hydrogen_is": "a hydroxyl", "atoms_within_4_Å_of_the_defect_or_described_below,_by_their_numbers_in_this_cell,_xyz_in_Å": "H 168: 0.00 0.00 0.00; O 135: -0.96 0.14 -0.09; O 145: 1.67 0.48 -0.52; Ga 26: 1.54 -1.14 -1.48; In 9: -0.98 2.29 -0.40; Zn 56: -1.75 -1.21 1.39; O 89: -0.14 -1.84 -1.81; O 95: 0.04 -1.61 2.17; In 6: 2.24 1.07 1.34; In 10: -1.63 -0.35 -2.31; O 124: 0.81 0.98 2.83; O 98: 0.95 2.82 0.90; O 109: -2.65 1.39 -1.64; O 113: -1.63 2.50 1.74; O 158: 1.81 -0.12 -2.96; Zn 63: 2.18 1.65 -2.17; O 120: 2.76 -2.17 -0.60; O 166: 0.74 3.08 -1.70; O 157: -2.12 -2.97 0.39; Ga 43: 0.45 -0.57 3.65; In 12: -0.56 -3.69 -0.85; In 15: -3.50 0.51 2.68", "about_this_form": ["Its H is bonded as at charge +1, and metals nearby trap the two further electrons. Except in Ga-rich films with no In, such forms nearly always lie over their site's form at +1 in HSE06, even with the Fermi level at the conduction edge.", "The film doesn't go back once this defect is undone, so its changes include a lasting rearrangement."], "atoms": [{"line": "O 1s of atom 135", "is": "a hydroxyl's O", "neighbours_(and_how_many_O_each_metal_has)": "Zn at 2.15 Å (3 O), In at 2.18 Å (6 O), In at 2.37 Å (5 O); H at 0.977 Å", "from_the_defect_Å": 0.98, "in_the_perfect_film": "Ga at 1.87 Å (4 O), Zn at 1.88 Å (4 O), In at 2.05 Å (5 O)", "moved_from_there_Å": 2.55, "initial-state_shift_in_r²SCAN_eV": 0.59, "of_which_the_change_from_the_perfect_film_eV": 0.68, "shift_with_the_hole_eV": {"r²SCAN": 0.96, "LAK": 1.08, "HSE06": 0.98}}, {"line": "In 3d of atom 15", "is": "a metal with a share of the trapped electrons", "neighbours": "O at 2.22, 2.32 and 2.34 Å; nearest metal Zn at 2.77 Å", "from_the_defect_Å": 4.44, "in_the_perfect_film": "O at 2.05, 2.08, 2.17, 2.18 and 2.27 Å; nearest metal Ga at 2.93 Å", "moved_from_there_Å": 0.56, "s_electrons_gained_in_r²SCAN": 0.21, "initial-state_shift_in_r²SCAN_eV": 0.33, "of_which_the_change_from_the_perfect_film_eV": 0.04, "shift_with_the_hole_eV": {"r²SCAN": -0.18, "LAK": -0.14, "HSE06": -0.25}}], "other_atoms_within_4_Å": {"columns": "the atom (and its neighbours), its distance from the defect in Å, its initial-state shift in r²SCAN, and the change in that from the perfect film, in eV", "rows": ["O 145 (InGaZn, was In2GaZn) 1.81 -0.18 -0.56", "Ga 26 (4 O) 2.42 0.05 -0.18", "In 9 (6 O) 2.52 0.42 0.08", "Zn 56 (3 O, was 4 O) 2.54 0.66 0.63", "O 89 (In2Ga) 2.59 0.20 -0.27", "O 95 (InGaZn) 2.70 -0.15 -0.12", "In 6 (5 O) 2.82 -0.15 -0.19", "In 10 (5 O, was 4 O) 2.85 -0.16 -0.22", "O 124 (In2Ga) 3.11 -0.20 -0.02", "O 98 (In3Ga) 3.11 -0.03 -0.10", "O 109 (In2Ga) 3.41 -0.32 -0.78", "O 113 (In2Ga) 3.45 -0.46 -0.09", "O 158 (Ga2Zn) 3.47 -0.25 -0.31", "Zn 63 (5 O) 3.49 0.06 -0.35", "O 120 (Ga2Zn) 3.56 0.10 -0.16", "O 166 (InGa2Zn) 3.59 0.60 0.00", "O 157 (InGaZn) 3.67 0.26 -0.01", "Ga 43 (4 O) 3.73 -0.49 -0.06", "In 12 (5 O) 3.83 0.51 0.01"]}, "initial-state_shifts_in_r²SCAN_of_the_cell's_95_O_other_than_a_hydroxyl's": {"mean_change_from_the_perfect_film_of_the_11_within_4_Å_eV": -0.22, "greatest_eV": {"here": 0.64, "at_the_same_sites_in_the_perfect_film": 0.7}, "number_over_+0.8_eV": {"here": 0, "at_the_same_sites_in_the_perfect_film": 0}}, "rough_addition_to_the_shifts_beside_the_defect_if_it_were_alone,_with_no_background_or_free_carriers,_as_a_point_charge_in_the_film's_calculated_static_permittivity_eV": -0.21, "mean_seconds_for_one_hole_on_16_vCPUs,_with_the_last_two_starting_from_r²SCAN's_orbitals": {"the start in PBEsol": 251, "r²SCAN": 402, "LAK": 538, "HSE06": 2786}, "run_times": ["r²SCAN ground state, with core levels and field gradients, in VASP, 2 runs (168 to 169 atoms): 680 to 743 s each on 16 vCPUs (AMD EPYC, Intel Xeon).", "single points with a core hole in r²SCAN, then LAK, then HSE06, in VASP, 2 runs (169 atoms): 3,600 to 4,357 s each on 16 vCPUs (AMD EPYC, Intel Xeon).", "LAK ground state, with core levels and field gradients, in VASP (169 atoms): 525 s on 16 vCPUs (AMD EPYC).", "HSE06 ground state, with core levels and field gradients, in VASP (169 atoms): 3,227 s on 16 vCPUs (AMD EPYC)."]}